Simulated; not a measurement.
{"formula": "SrLaZn2Si2", "space_group": "P-3m1", "property": "surface energy and work function", "of": {"face": "(1 0 -1 1)", "terminations": ["La, with Zn at 0.33 Å beneath it as cut", "Zn, with Si at 1.12 Å beneath it as cut"]}, "method": {"name": "r²SCAN on a slab", "program": "dft", "known_error": "In our r²SCAN tests, work functions were 0.2 eV too low on average and up to 0.7 (37 faces of 16 crystals), and five elements' mean surface energies within 21% of measurement; compounds' are untested."}, "notes": ["The surface stress is rough: in our test on one face of a metal, it went from 0.8 to 1.9 N/m with the mesh and the thickness.", "The slab's two sides differ, so its energy and stress are their means, and any pair of numbers is in the order of the terminations.", "The slab is bare and stoichiometric. A learned potential (PET-OMat) chose its cut and starting positions, from which r²SCAN relaxed it, with its middle held. A reconstruction may have been missed, and no other thickness was tried."], "values": {"mean_surface_energy_J_per_m2": 1.15, "work_function_eV": [2.52, 3.52], "mean_tensile_surface_stress_averaged_over_directions_N_per_m": 0.5, "outer_atoms_move_out_from_slab_middle_A": [{"La": -0.17}, {"Zn": -0.25}]}, "structure": {"cell": {"a": 4.232, "c": 8.968}, "sites": [["Sr", "1a", 0, 0, 0], ["La", "1b", 0, 0, 0.5], ["Zn", "2d", "1/3", "2/3", 0.2642], ["Si", "2d", "1/3", "2/3", 0.7405]], "relaxed_in": "r²SCAN", "starting_structure": "a calculated one from the Open Quantum Materials Database", "slab": {"atoms": 30, "thickness_A": 17.0, "surface_cell": {"a": 4.23, "b": 9.92, "gamma": 77.7}}}, "ground_state": {"method": "r²SCAN", "program": "dft", "energy_above_hull_meV_per_atom": 0, "magnetic_order": "none"}, "notes_on_the_results": {"notes": ["The cut breaks 9.8 Sr–Zn (3.40 Å), 7.3 La–Si (3.26 Å), 7.3 La–Zn (3.23 Å), 4.9 Sr–Si (3.37 Å) and 4.9 Zn–Si (2.44 Å) bonds per nm², for the two new faces together.", "Another cut of this face gives 1.14 J/m²."]}, "run_times": {"this_property": ["The learned potential PET-OMat, first guess at the structure, which DFT may not use (6 atoms): 6 s on 4 vCPUs (AMD EPYC).", "The learned potential PET-OMat, screening and relaxations of candidate slabs, 3 runs (at most 112 atoms): from 39 s (1 face) to 2.2 min (13 faces) on 16 vCPUs (Intel Xeon), summing to 3.6 min.", "r²SCAN relaxation in a fixed cell, 6 runs (cell with vacuum): from 20 s (12 atoms, 81 k-points, 7 steps) to 2.4 min (30 atoms, 36 k-points, 6 steps) on 16 vCPUs (Intel Xeon), summing to 8.2 min.", "r²SCAN single point, 4 runs: from 24 s (6 atoms, 1,352 k-points) to 1.8 min (6 atoms, 1,560 k-points) on 4 vCPUs (Intel Xeon), summing to 4.5 min.", "r²SCAN single point, 8 runs: from 28 s (12 atoms, 832 k-points) to 2.7 min (60 atoms, 39 k-points, cell with vacuum) on 16 vCPUs (Intel Xeon), summing to 10 min.", "Together these used 6.2 vCPU-hours.", "These runs were for 6 cuts of its faces together."]}}